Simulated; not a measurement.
{"formula": "Fr2TlAs", "space_group": "Amm2", "property": "relaxed structure and formation energy", "method": {"name": "r²SCAN+rVV10", "program": "our DFT code", "known_error": "On compounds with a large volume per atom in our tests, it missed measured formation enthalpies by 0.06 eV per atom and volumes by 1.7% on average."}, "notes": ["A learned potential took the relaxation's first steps, and DFT finished it. No distortion of lower symmetry was looked for, except any that an order of spins or orbitals brings, so the crystal may be unstable against one.", "The values with spin–orbit coupling rest on a further run, with no atom moved. All the others leave it out. In our tests on six compounds, our DFT code and VASP differed by 0.01 eV per atom on average in the coupling's effect on the formation energy.", "The hull is built from a list of measured and predicted phases of these elements, in the same method. Most of those were relaxed by a learned potential and then loosely by DFT, which in a few left the potential's cell as it was.", "A label such as Fr1 counts that element's sites, in the structure's order.", "Our list of phases has no other structure of this formula, so none was compared.", "Nearly all the compounds of Fr from which the hull is built are copies of like elements' compounds, so a missing competing phase is likelier than usual.", "Francium has no stable isotope, so this crystal is radioactive."], "caution": "Some of these results are doubtful; see the notes after them.", "values": {"formation_energy_eV_per_atom": -0.383, "energy_above_hull_meV_per_atom": 8, "band_gap_eV": 0.3, "gap_is_direct": false, "least_direct_gap_eV": 0.34, "density_g_per_cm3": 6.79, "volume_Å3_per_atom": 44.36, "magnetic_order": "none", "formation_energy_with_spin_orbit_eV_per_atom": -0.403, "band_gap_with_spin_orbit_eV": 0.22, "least_direct_gap_with_spin_orbit_eV": 0.23, "dimensions_of_bonding": 3, "is_polar": true, "nearest_neighbours_Å": {"Tl–As": 2.79, "Fr–As": 3.79}, "neighbours": {"Fr1": "4 As at 3.79 Å [FrAs₄, all to one side, with angles of 72, 98 and 146°]", "Fr2": "3 As (1 at 3.85 and 2 at 4.24 Å) and 4 Tl at 3.90 Å", "Tl": "2 As at 2.79 Å (105° apart)", "As": "2 Tl at 2.79 Å (105° apart) and 7 Fr (4 at 3.79, 1 at 3.85 and 2 at 4.24 Å) [AsTl₂Fr₇ tricapped trigonal prism]"}, "lowest_mixture_of_other_formulas": [{"formula": "Fr6TlAs3", "space_group": "P2_1/m", "share_of_atoms": 0.625, "formation_energy_eV_per_atom": -0.466, "structure_is_by_analogy": true}, {"formula": "Fr3Tl3As2", "space_group": "Cmcm", "share_of_atoms": 0.25, "formation_energy_eV_per_atom": -0.342, "structure_is_by_analogy": true}, {"formula": "FrTl3", "space_group": "Cmcm", "share_of_atoms": 0.125, "formation_energy_eV_per_atom": -0.115, "structure_is_by_analogy": true}], "energy_above_that_mixture_meV_per_atom": 8}, "structure": {"cell": {"a": 4.435, "b": 5.745, "c": 13.928}, "sites": [["Fr", "2a", 0, 0, 0], ["Fr", "2b", 0.5, 0, 0.3033], ["Tl", "2a", 0, 0, 0.7012], ["As", "2b", 0.5, 0, 0.5795]], "relaxed_in": "r²SCAN+rVV10", "before_relaxation": {"source": "a guess, made by putting other elements into another crystal's structure, with its cell estimated from like compounds, by learned potentials and a fit to DFT's volumes", "space_group": "Amm2", "cell": {"a": 4.53, "b": 5.779, "c": 13.938}, "sites": [["Fr", "2a", 0, 0, 0], ["Fr", "2b", 0.5, 0, 0.3006], ["Tl", "2a", 0, 0, 0.7037], ["As", "2b", 0.5, 0, 0.5781]]}}, "notes_on_the_results": {"notes": ["With a gap as narrow as this crystal's, r²SCAN+rVV10 can put the wrong valley lowest, as it does in Ge.", "The formation energy is relative to bcc Fr (a calculated form, as the solid has never been made), hcp Tl and grey As.", "The relaxed crystal is itself among the listed phases, one built by analogy with a form of Cs₂TlAs.", "No moments survive from a start with parallel spins.", "The band gap is indirect, from a point near k = (0, 0.33, 0) to a point near k = (0.01, 0.41, 0.95). At their nearest, the two edges' k-points lie 0.28 Å⁻¹ apart. The least direct gap lies at a point near k = (0, 0.56, 0). Here k is in the reciprocal axes of the conventional cell.", "Spin–orbit coupling changes the gap by at most a third, and on average narrows the direct gaps by under a third of the least one, so the bands are taken not to be inverted by it.", "In r²SCAN+rVV10, a gap as narrow as this crystal's is often half the real one, or less."]}, "run_times": {"relaxation_and_ground_state": ["The learned potential PET-MAD, first guess at the structure, which DFT may not use (4 atoms): 15 s on 4 vCPUs (Intel Xeon).", "Our DFT code, r²SCAN+rVV10 single point, 4 runs (4 atoms): from 13 s (80 k-points, light settings) to 45 s (48 k-points, spin-polarised) on 4 vCPUs (Intel Xeon), summing to 1.9 min.", "Our DFT code, r²SCAN+rVV10 relaxation, 2 runs (4 atoms): 64 s (224 k-points, 2 steps) and 1.9 min (120 k-points, 9 steps) on 4 vCPUs (Intel Xeon).", "Our DFT code, r²SCAN+rVV10 single point with band energies, 3 runs (4 atoms, 144 k-points): from 20 s (bands at 22 k-points) to 58 s (bands at 137 k-points) on 4 vCPUs (Intel Xeon), summing to 2.1 min.", "Our DFT code, r²SCAN+rVV10+SOC single point with band energies (4 atoms, 80 k-points, bands at 12 k-points): 90 s on 4 vCPUs (Intel Xeon).", "Our DFT code, r²SCAN+rVV10+SOC single point with band energies (4 atoms, 80 k-points, with a search for the band edges over many further k-points): 89 s on 16 vCPUs (Intel Xeon).", "Together these used 58 vCPU-minutes."]}}